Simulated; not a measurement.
{"formula": "La2O2Te", "space_group": "I4/mmm", "property": "point defect", "of": {"defect": "F on Te's site"}, "method": {"name": "HSE06 supercell at one k-point, with the atoms held where r²SCAN left them after a search in PBEsol, and corrected for its size", "program": "VASP 6.6.1, with our DFT code for the band gap and the permittivities, and pydefect 0.10.1 for the correction", "known_error": "Twenty donors' levels were 0.13 eV from measured ones on average, but the eight deeper than 0.1 eV were 0.3 off and the worst 1.2."}, "notes": ["Charges from +1 to −1 were calculated, in a supercell of 60 atoms whose images lie 11.7 Å apart. There, at one mean-value k-point, away from Γ, VASP relaxed nine defect structures with PBEsol, and then, with r²SCAN, the best at each charge that the defect held. A relaxation stops, often at its first step in the second functional, once it is predicted to gain under 4 meV more in the first or 8 meV in the second, and that gain is counted. One that runs out of steps may have up to 50 meV left. The size correction (after Kumagai and Oba) uses a static permittivity of 16 to 24 by axis.", "Only the nearest neighbours are listed, so longer bonds may be left out.", "The remaining notes are on the crystal's structure and ground state.", "The gap in r²SCAN is typically 20 to 30% too narrow, by our tests.", "With spin–orbit coupling a gap in r²SCAN is usually too narrow, so it needn't be nearer the real one than the gap without."], "caution": "Some of these results are doubtful; see the notes after them.", "structure": {"cell": {"a": 4.131, "c": 13.159}, "sites": [["La", "4e", 0, 0, 0.3409], ["O", "4d", 0, 0.5, 0.25], ["Te", "2a", 0, 0, 0]], "relaxed_in": "r²SCAN", "starting_structure": "a measured one from the Crystallography Open Database"}, "values": {"host_band_gap_eV": 2.78, "stable_charges": [1, 0], "transition_levels": [{"charges": "+1/0", "above_valence_band_eV": 2.4, "below_conduction_band_eV": 0.37}]}, "ground_state": {"method": "r²SCAN", "program": "our DFT code", "energy_above_hull_meV_per_atom": 0, "magnetic_order": "none"}, "notes_on_the_results": {"notes": ["VASP then ran HSE06 on two of the defect's structures and on the perfect cell, with the atoms held. Those are the states that were stable in r²SCAN or might become so, and the hybrid hasn't tested any other charge. The valence-band top is the perfect cell's highest level, moved by r²SCAN's step from its k-point to the true top, and the gap of 2.8 eV is HSE06's by our DFT code. These values leave out spin–orbit coupling, which narrows the ground state's gap by 0.19 eV.", "As the Fermi level rises through the gap, the defect's charge goes from +1 to 0. (+1/0) lies 2.40 eV above the valence-band top and 0.37 eV below the conduction-band bottom. No negative state was found to be stable in the gap.", "Counting from the valence-band top, the study from r²SCAN's energies, in the same gap, has (+1/0) at 2.29 eV.", "At a charge of +1, it has 2 La at 2.46 Å, 2 Te at 3.30 Å and 4 O at 3.56 Å, where Te had 8 La at 3.59 Å, 8 O at 3.88 Å and 4 Te at 4.13 Å (of which 6 La are now 3.95 to 4.95 Å away, 4 O are now 4.62 Å away and 2 Te are now 4.99 Å away), and lies 1.5 Å off the site. At a charge of 0, with one unpaired electron and 55% of the atoms' spin on five La, it has 2 La at 2.37 Å, 2 Te at 3.24 Å and 4 O at 3.59 Å, where Te had 8 La at 3.59 Å, 8 O at 3.88 Å and 4 Te at 4.13 Å (of which 6 La are now 4.02 to 5.13 Å away, 4 O are now 4.81 Å away and 2 Te are now 5.40 to 5.43 Å away), and lies 1.7 Å off the site.", "Much of the conduction-band bottom lies on La, whose 4f levels r²SCAN misplaces, so the defect's levels are less sure than usual. At a charge of −1 the extra electrons spread widely from each of the search's usual starting structures that settled in PBEsol, whose conduction band lies too low. A DX centre isn't ruled out.", "HSE06 often makes so wide a gap too narrow, by a few tenths of an eV or, in the widest, by over 2 eV, so levels may lie further from one edge or both than is given, and one just inside the true gap may be missed."]}, "run_times": {"this_property": ["Our DFT code, r²SCAN single point (5 atoms, 100 k-points): 5 s on 4 vCPUs (AMD EPYC).", "Our DFT code, HSE06 single point with band energies (5 atoms, 147 k-points, bands at 4 k-points): 54 s on 16 vCPUs (AMD EPYC).", "Our DFT code, r²SCAN single point with band energies (5 atoms, 147 k-points, bands at 4 k-points): 6 s on 4 vCPUs (AMD EPYC).", "Our DFT code, r²SCAN DFPT Γ-point phonons, permittivity and Born charges with their ground state (5 atoms, 147 k-points, further k-points of its own for the field's response): 46 s on 4 vCPUs (AMD EPYC).", "pydefect, finite-size charge corrections, 11 runs: 2 s each on 4 vCPUs, summing to 22 s.", "Its runs, timed or not, include those on the perfect crystal, and the semilocal search for the defect's structures."]}}